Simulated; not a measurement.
{"formula": "CeAgAs2", "space_group": "P4/nmm", "property": "altermagnetism and spin splitting", "method": {"name": "r²SCAN", "program": "dft", "known_error": "Its classing of a given order agreed with a second analysis for all 137 antiferromagnets in our tests, so it is as sure as the calculated order and structure."}, "notes": ["The remaining notes are on the crystal's structure and ground state.", "A measured crystal that otherwise matches it is reported with a distortion to a lower symmetry, which the calculated one lacks.", "A real form can lie above another if it is made at high pressure or temperature. DFT can also misrank two forms, as r²SCAN puts rutile above anatase, and hcp Co above bcc.", "r²SCAN leaves the 4f electron of trivalent Ce at the Fermi level, which can make an insulator a metal. A partly filled 4f shell has several states in r²SCAN, and a calculation can end in one that is up to 0.1 eV per atom above the lowest.", "r²SCAN can give a metal moments that are too large, or that the real one lacks, and can choose the wrong order."], "caution": "The crystal's structure or ground state is in some doubt; see the notes after the results.", "values": {"is_altermagnet": false, "largest_spin_moment_within_a_sphere_μB": 0.78}, "measured": ["Measured on CeAgAs2 (orthorhombic HfCuSi2 derivative, Pbcm): ordered moment 1 μB (powder, for Ce, neutron diffraction)."], "structure": {"origin_choice": 2, "cell": {"a": 4.055, "c": 10.549}, "sites": [["Ce", "2c", 0.25, 0.25, 0.2748], ["Ag", "2a", 0.75, 0.25, 0], ["As", "2b", 0.75, 0.25, 0.5], ["As", "2c", 0.25, 0.25, 0.8211]], "relaxed_in": "r²SCAN", "starting_structure": "a calculated one from the Materials Project"}, "ground_state": {"method": "r²SCAN", "program": "dft", "energy_above_hull_meV_per_atom": 6, "magnetic_order": "antiferromagnetic", "kind_of_order_is_decided_in_this_method": false}, "notes_on_the_results": {"notes": ["In the calculated order, spins are opposed in all of the Ce–Ce pairs at 4.05 Å and in half at 5.55 Å. The real crystal's pattern can be another.", "It isn't an altermagnet, since a translation takes one spin's atoms to the other's, which makes the two spins' bands the same at every k-point. None of the orders that were searched is one.", "The remaining notes are on the crystal's structure and ground state.", "The crystal lies 6 meV per atom above another structure of this formula, one from the Materials Project in space group Pmma.", "The magnetic order is undecided, since the states that were compared may fill their orbitals differently."]}}